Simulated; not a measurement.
{"formula": "Ca5Pd", "space_group": "Pmma", "property": "orbital make-up of the electronic states", "method": {"name": "r²SCAN, with Löwdin's projections of the states", "program": "our DFT code", "known_error": "In our tests on 61 crystals, our DFT code and VASP agreed within 0.05 eV on a centre and 1 point on a share nine times in ten, but another choice of orbitals often changes a share by 10 to 60% of itself, and typically moves a centre by 0.1 eV, or by 0.3 for an early metal's d and 0.7 for a metal's p."}, "notes": ["Our DFT code projects the states on free atoms' orbitals, made orthogonal by Löwdin's method, and our own script averages over energy, so counts and shares are approximate.", "A shell's centre is the mean energy of the middle 80% of its filled states, over all its element's atoms, and its marks are the means around their 10% and 90% points. Its count includes its share of the bonds, so a formally empty shell has one too.", "Energies are from the Fermi level, and states are counted down to −12 eV. A shell may have gaps between its marks, so its centre is a mean and needn't be a level. Weight in a distant band can pull a mark far out, and the centre too.", "Densities of states are of both spins, and are converged to about 5%, except beside narrow peaks and in dips. Those at the Fermi level are averaged over about 0.1 eV, so beside a steep edge they take in its tail.", "The rest of the states lies in shells that aren't named, such as most elements' outer s, or in no orbital, as between the atoms. Most metals' empty p shells aren't projected on, so their neighbours' counts and shares take in part of that weight.", "The empty d shell of Ca is projected on for the shares, and not for the counts.", "The d shell of Ca is wide enough to take in part of the neighbours' states, so its weight at the Fermi level can be too high."], "caution": "The crystal's structure or ground state is in some doubt; see the notes after the results.", "values": {"filled_shells": {"Pd 4d": {"electrons_per_atom": 9.7, "centre_eV": -3.01, "lower_mark_eV": -3.2, "upper_mark_eV": -2.8}}, "states_at_the_fermi_level_per_eV_per_atom": 0.79, "mean_states_per_eV_per_atom_in_ranges_from_the_fermi_level": {"−1.5 to 0 eV": 0.59, "−0.3 to 0 eV": 0.7, "0 to 0.3 eV": 1.03, "0 to 1.5 eV": 1.14}, "shares_at_the_fermi_level_percent": {"Ca 3d": 62, "Pd 4d": 2, "the rest": 36}, "states_at_the_fermi_level_per_eV_per_atom_of_its_element": {"Ca 3d": 0.59, "Pd 4d": 0.081}}, "structure": {"cell": {"a": 10.825, "b": 4.303, "c": 9.158}, "sites": [["Ca", "2a", 0, 0, 0], ["Ca", "2e", 0.25, 0, 0.4013], ["Ca", "2f", 0.25, 0.5, 0.0477], ["Ca", "4j", 0.0782, 0.5, 0.6891], ["Pd", "2e", 0.25, 0, 0.8156]], "relaxed_in": "r²SCAN", "starting_structure": "a calculated one from the Alexandria database"}, "ground_state": {"method": "r²SCAN", "program": "our DFT code", "energy_above_hull_meV_per_atom": 34, "magnetic_order": "none"}, "notes_on_the_results": {"notes": ["Within 1.5 eV of the Fermi level the density of states, per eV and atom and averaged over about 0.1 eV, is highest (1.49) at +0.65 eV. Within 1.5 eV of the Fermi level it is lowest (0.39) at the lower end of that range.", "The remaining notes are on the crystal's structure and ground state.", "The crystal lies 34 meV per atom above another structure of this formula, one built by analogy with a form of Ca₅Ni, in space group Pnma."]}, "run_times": {"this_property": ["Our DFT code, r²SCAN single point with density of states, 2 runs (12 atoms, 128 k-points, 630-point k-mesh for the density of states): 29 to 33 s each on 16 vCPUs (AMD EPYC).", "Of these, the runs added for the analysis of the shells (methods run: r²SCAN) used 7.7 vCPU-minutes.", "Of these, the runs added for the analysis of the Fermi level (methods run: r²SCAN) used 8.8 vCPU-minutes.", "A calculation may also rest on runs that weren't added for it."]}}